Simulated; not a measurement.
{"formula": "La8Ag2Al", "space_group": "C2/m", "property": "orbital make-up of the electronic states", "method": {"name": "r²SCAN, with Löwdin's projections of the states", "program": "our DFT code", "known_error": "In our tests on 61 crystals, our DFT code and VASP agreed within 0.05 eV on a centre and 1 point on a share nine times in ten, but another choice of orbitals often changes a share by 10 to 60% of itself, and typically moves a centre by 0.1 eV, or by 0.3 for an early metal's d and 0.7 for a metal's p."}, "notes": ["Our DFT code projects the states on free atoms' orbitals, made orthogonal by Löwdin's method, and our own script averages over energy, so counts and shares are approximate.", "A shell's centre is the mean energy of the middle 80% of its filled states, over all its element's atoms, and its marks are the means around their 10% and 90% points. Its count includes its share of the bonds, so a formally empty shell has one too.", "Energies are from the Fermi level, and states are counted down to −12 eV, or −17 for La 5d and Al 3p. A shell may have gaps between its marks, so its centre is a mean and needn't be a level. Weight in a distant band can pull a mark far out, and the centre too.", "Densities of states are of both spins, and are converged to about 5%, except beside narrow peaks and in dips. Those at the Fermi level are averaged over about 0.1 eV, so beside a steep edge they take in its tail.", "The rest of the states lies in shells that aren't named, such as most elements' outer s, or in no orbital, as between the atoms. Most metals' empty p shells aren't projected on, so their neighbours' counts and shares take in part of that weight.", "The d shell of La is wide enough to take in part of the neighbours' states, so its weight in the filled states and at the Fermi level can be too high.", "The f shell of La is empty in the free atom, so its count is mixed in from other states, and its weight in the filled states and at the Fermi level depends much on the projection."], "values": {"filled_shells": {"La 5d": {"electrons_per_atom": 2.3, "centre_eV": -1.04, "lower_mark_eV": -3.2, "upper_mark_eV": -0.2}, "La 4f": {"electrons_per_atom": 0.1, "centre_eV": -0.73, "lower_mark_eV": -3.1, "upper_mark_eV": -0.1}, "Ag 4d": {"electrons_per_atom": 9.7, "centre_eV": -4.98, "lower_mark_eV": -5.1, "upper_mark_eV": -4.7}, "Al 3p": {"electrons_per_atom": 2.1, "centre_eV": -1.26, "lower_mark_eV": -2.0, "upper_mark_eV": -0.3}}, "states_at_the_fermi_level_per_eV_per_atom": 0.98, "mean_states_per_eV_per_atom_in_ranges_from_the_fermi_level": {"−1.5 to 0 eV": 1.13, "−0.3 to 0 eV": 1.1, "0 to 0.3 eV": 1.0, "0 to 1.5 eV": 1.41}, "shares_at_the_fermi_level_percent": {"La 5d": 73, "La 4f": 8, "Al 3p": 4, "Ag 4d": 1, "the rest": 13}, "states_at_the_fermi_level_per_eV_per_atom_of_its_element": {"La 5d": 0.99, "La 4f": 0.11, "Ag 4d": 0.065, "Al 3p": 0.47}}, "structure": {"cell": {"a": 16.986, "b": 5.44, "c": 8.89, "beta": 120.67}, "sites": [["La", "4i", 0.0942, 0, 0.4421], ["La", "4i", 0.1817, 0, 0.9721], ["La", "4i", 0.3641, 0, 0.8056], ["La", "4i", 0.4254, 0, 0.2806], ["Ag", "4i", 0.2739, 0, 0.3935], ["Al", "2a", 0, 0, 0]], "relaxed_in": "r²SCAN", "starting_structure": "a calculated one from the Alexandria database"}, "ground_state": {"method": "r²SCAN", "program": "our DFT code", "energy_above_hull_meV_per_atom": 40, "magnetic_order": "none"}, "notes_on_the_results": {"notes": ["Within 1.5 eV of the Fermi level the density of states, per eV and atom and averaged over about 0.1 eV, is highest (2.44) at the upper end of that range. Within 1.5 eV of the Fermi level it is lowest (0.75) at the lower end of that range."]}, "run_times": {"this_property": ["Our DFT code, r²SCAN single point with density of states (11 atoms, 245 k-points, 1,521-point k-mesh for the density of states): 1.8 min on 16 vCPUs (Intel Xeon)."]}}